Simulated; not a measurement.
{"formula": "Y7RhS5", "space_group": "Cmcm", "property": "electric field gradients and quadrupole couplings", "method": {"name": "r²SCAN", "program": "dft", "known_error": "In our tests on 74 crystals, 83 quadrupole couplings of various elements lay typically 10% from the measured ones, and within 25% four times in five, though small ones can be far off."}, "notes": ["The gradients are for atoms at rest. Vzz is the tensor's principal value of largest size. A coupling is the size of eQVzz/h, for the isotope's tabulated quadrupole moment Q (Stone, IAEA, INDC(NDS)-0833, 2021). A site's number counts its element's sites in the structure's order."], "caution": "Some of these results are doubtful; see the notes after them.", "structure": {"cell": {"a": 3.847, "b": 12.871, "c": 23.601}, "sites": [["Y", "4c", 0, 0.4611, 0.25], ["Y", "8f", 0, 0.0901, 0.6107], ["Y", "8f", 0, 0.195, 0.1789], ["Y", "8f", 0, 0.3613, 0.5361], ["Rh", "4c", 0, 0.8056, 0.25], ["S", "4a", 0, 0, 0], ["S", "8f", 0, 0.2758, 0.0709], ["S", "8f", 0, 0.449, 0.6409]], "relaxed_in": "r²SCAN", "starting_structure": "a calculated one from the Alexandria database"}, "values": {"sites": {"Y1": {"Vzz_1e21_V_per_m2": null}, "Y2": {"Vzz_1e21_V_per_m2": 0.81, "asymmetry": 0.55}, "Y3": {"Vzz_1e21_V_per_m2": 4.31, "asymmetry": 0.58}, "Y4": {"Vzz_1e21_V_per_m2": -1.07, "asymmetry": 0.38}, "Rh": {"Vzz_1e21_V_per_m2": -12.9, "asymmetry": 0.5}, "S1": {"Vzz_1e21_V_per_m2": 1.28, "asymmetry": 0.39, "Vzz_axis": "towards a neighbouring Y", "isotope": "33S", "quadrupole_coupling_size_MHz": 2.15, "highest_NQR_line_MHz": 1.1}, "S2": {"Vzz_1e21_V_per_m2": 0.35, "asymmetry": 0.04, "Vzz_axis": "at 55° to its shortest bond (to Y)", "isotope": "33S", "quadrupole_coupling_size_MHz": 0.588, "highest_NQR_line_MHz": 0.294}, "S3": {"Vzz_1e21_V_per_m2": -0.35, "asymmetry": 0.64, "Vzz_axis": "at 41° to its shortest bond (to Y)", "isotope": "33S", "quadrupole_coupling_size_MHz": 0.59, "highest_NQR_line_MHz": 0.315}}}, "ground_state": {"method": "r²SCAN", "program": "dft", "energy_above_hull_meV_per_atom": 3, "magnetic_order": "none"}, "notes_on_the_results": {"notes": ["In 10²¹ V/m², Vzz comes out as −1.24 (asymmetry 0.01) at Y1. That isn't given as a value, since it changes much with the k-points.", "At S1, a coarser mesh of k-points changes the gradient by 5%.", "At S2, a coarser mesh of k-points changes the gradient by 10%.", "At S3, a coarser mesh of k-points changes the gradient by 7%.", "By Löwdin's projections, S1's p orbital along the axis of Vzz holds 1.58 electrons, and the two across it 1.58 each on average; S2's p orbital along the axis of Vzz holds 1.56 electrons, and the two across it 1.58 each on average; S3's p orbital along the axis of Vzz holds 1.58 electrons, and the two across it 1.58 each on average. These counts move charge from anions to cations, so they compare only between sites with like neighbours, and to about 0.03 electron. In our tests an imbalance of under 0.2 electron followed the gradient poorly.", "At Y2, Y3, Y4 and Rh, a coarser mesh of k-points may change the gradient by up to a quarter, or by 0.04 × 10²¹ V/m² where it is small."]}, "run_times": {"this_property": ["r²SCAN single point with electric field gradients, 2 runs (26 atoms): 18 s (96 k-points) and 24 s (216 k-points) on 16 vCPUs (AMD EPYC).", "r²SCAN single point (26 atoms, 216 k-points): 38 s on 16 vCPUs (AMD EPYC).", "Together these used 21 vCPU-minutes."]}}